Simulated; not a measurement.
{"defect": "a dangling bond on N, backed by two Ga and one Al", "passivant": "S in place of the N", "place": "1.1 Å into the Al₀.₂₅Ga₀.₇₅N from interface 2, the N face, (000-1), of Al₀.₂₅Ga₀.₇₅N under SiO₂", "stack": "SiO₂ on the polar faces of Al₀.₂₅Ga₀.₇₅N", "series": ["one dangling bond's passivants (at H175, a dangling bond on N, backed by two Ga and one Al) in a stack of SiO₂ on the polar faces of Al₀.₂₅Ga₀.₇₅N, by the passivant", "S in place of the N on the dangling bonds in a stack of SiO₂ on the polar faces of Al₀.₂₅Ga₀.₇₅N"], "model": "The clean cell has 266 atoms and is 11.5 × 11.5 Å in the plane. It repeats 12 Å of Al₀.₂₅Ga₀.₇₅N and 13 Å of amorphous SiO₂, with no vacuum. In the plane the Al₀.₂₅Ga₀.₇₅N has r²SCAN's lattice constant of GaN (a = 3.184 Å). About a quarter of each plane's cations are Al, at random, but its band edges are an ordered alloy's. The film is one small, fully bonded network of about 2.3 g/cm³, which stands in for the glass. Interface 1 has nine Ga–O and three Al–O bonds to the film. Interface 2 has seven N–Si and four N–Ga bonds to the film, with four Ga atoms in the film beside it. Both faces' bonding was chosen by counting electrons, to fill every bond and to offset the crystal's polarisation. The cell has one threefold Al atom and three threefold O atoms. The cell began with the bonds of a model of SiO₂ on the polar faces of GaN. That is one of 48 networks that were annealed by switching bonds under a model of springs, with six H atoms on chosen sorts of site. The learned potential PET-MAD relaxed the lowest, and r²SCAN chose among eight for a low energy, a clean gap, a small field in the channel and a usual density. The cell was aged until 47 anneals and pushes with PET-MAD proposed nothing that r²SCAN put 0.01 eV lower. r²SCAN then relaxed its atoms and its period. A real interface has many local structures, and this is only one.", "method": "Plane-wave PAW DFT in our DFT code, with waves that fade out about a cutoff of 510 eV and end at 561, the one k-point (¼, ¼, ¼) and 0.01 eV of Gaussian smearing. The meta-GGA r²SCAN and the screened hybrid HSE06 each relaxed all the atoms, at a fixed lattice. The learned potential PET-MAD, which knows no charge, relaxed 12 starts of the bare defect and 17 with the passivant, and proposed their forms. Rough neutral single points, and then the relaxed states' orbitals, suggested which charges could be stable with the Fermi level between about -0.9 and 5.3 eV on HSE06's scale below. No charge past ±4 was tried, nor past ±2 in a cell that differs from the clean one only by an O atom or an added H. r²SCAN relaxed the likeliest forms, and any that were built by rule, with the charge +3, +2, +1, 0 or −1 when bare and +4, +3, +2, +1 or 0 with the passivant. HSE06 relaxed the lowest of them, and further starts. Each charge's lowest state was then solved again with a free spin and a search for lower electronic states. A charge counts only if it stays at the defect, and its periodic images are removed by this study's own solution of Komsa and Pasquarello's model for layered dielectrics. The single points are only of the charges that HSE06 holds. So small a cell can't show a shallow level. A layer's band edges are calculated apart, in the same functional on a k-mesh, and lined up by the potential at its inner atoms. They are the bulk material's, and lack a thin layer's confinement, though a monolayer's are those of the lone sheet. A crystal's have r²SCAN's shift from spin–orbit coupling, which nothing else has, and a glass's lie in the tails of its bands. No energy has vibrations or temperature.", "known_errors": "Against 10 measured activation energies of H₂'s reaction with dangling bonds and of the H's loss, with zero-point terms, HSE06 was 0.35 eV off on average (16% of their size). That missed our marks, but beat predicting no change between like cases. The others' mean misses were: HISS 0.36 eV (17%), r²SCAN 0.39 eV (18%). At the Si and Ge of a channel, its barriers counted from H₂ in the gas were on average 0.33 eV too low (21%), and its energies to free an H atom 0.48 eV too high (18%). Some of the measured barriers count from H₂ dissolved in the oxide, which could move that first error by 0.1 eV (6%) either way. Those are all in Si, SiGe, SiC or SiO₂, and no other material's, passivant's or step's energy was checked. r²SCAN's anharmonic X–H stretches were on average 2.6% from 12 measured ones, some of them on free surfaces. That failed our check, as it did no better between like cases than predicting no change. Against 10 measured levels of dangling bonds at Si and SiC under SiO₂, HSE06 was 0.58 eV off on average (28% of the gap). That failed our check, as it did no better between like cases than predicting no change. On Si its +1/0 levels were on average 0.31 eV too low (28%), and its 0/−1 levels 0.13 eV too high (12%). On SiC those of a C adatom over a second-layer C, which may not be the measured centre, were 2.01 eV too high (62%). On the hollow site, which was tried afterwards, its +1/0 level was 0.43 eV too low (13%), and its 0/−1 level 0.92 eV too high (28%). Against 46 measured levels of main-group defects in bulk crystals, placed in the middle of such stacks' channels, HSE06 gave a value for 43, and was 0.13 eV off on average (7% of the gap). That missed our marks, but beat predicting no change between like cases. Against 24 measured levels of transition metals placed likewise, HSE06 was 0.18 eV off on average (13% of the gap). That passed our check. Against 9 measured levels in insulators, which are less surely assigned, HSE06 gave a value for 7, and was 0.54 eV off on average (8% of the insulator's calculated gap), mostly too low. That missed our marks, but beat predicting no change between like cases. Against 36 measured valence offsets at insulators, HSE06 was 0.73 eV off on average (36% of their size), mostly too low. That missed our marks, but beat predicting no change between like cases. HSE06's isotropic hyperfine couplings were a median of 22% from 9 measured ones. That missed our marks, but beat predicting no change between like cases. This stack's HSE06 barrier for holes from Al₀.₂₅Ga₀.₇₅N into amorphous SiO₂, at its (0001) face, is 2.27 eV (70%) under one laboratory's measurement. A 4×4 k-mesh moved r²SCAN's formation energies of seven defects by up to 0.03 eV (about 1%) in a stack on Si that is 12 Å wide, and a Si vacancy's by 0.18 eV (about 5%) in one of 11 Å. The search for forms had one round unless the method says two, and it can miss a lower one, above all in a glass. After one round, a harder search put some charge over 0.1 eV lower in r²SCAN in 18 of 70 random defects, by 0.55 eV on average (19% of those formation energies) and up to 1.3. After two, a third round did so in 8 of 50 others, by 0.47 eV on average (23% of those formation energies) and up to 1.0. A state with fewer than two unpaired electrons had our DFT code's light search for lower electronic states, and its standard one lowered none of 180 such states. In 139 defects, VASP's r²SCAN levels on the same structures differed by 0.02 eV on average (0.8% of the first layer's HSE06 gap). In 73 cases drawn at random, a wider search from another seed found a passivated form over 0.1 eV lower in r²SCAN for 21, by up to 3.44 eV (74% of its binding energy). In 69 cases, VASP's r²SCAN binding energy on the same structures differed by 0.03 eV on average (0.5%).", "notes": ["With the passivant: Other charges were tried only in r²SCAN, which gave none that HSE06 took up. This cell can't show a shallow level."], "conventions": "Edges, levels and orbitals count from each functional's own valence edge of Al₀.₂₅Ga₀.₇₅N, where that layer comes nearest to the bare defect. A built-in field makes that edge vary with depth, which moves any energy that changes the charge. A binding energy is what it takes to remove the passivant, and a reaction energy is negative where passivation gives energy off. A solid element has its r²SCAN structure, a dense k-mesh, and no spin unless it's Cr, Mn, Fe, Co or Ni. An energy at an edge or at mid-gap has the Fermi level there in Al₀.₂₅Ga₀.₇₅N, and each defect in its lowest held charge. Atoms keep their numbers in the clean stack, added ones follow those, and z runs across the layers. Each near atom is at its periodic image nearest the defect, so a bond may cross the cell's edge. An IAO charge is an atom's charge in our DFT code's intrinsic atomic orbitals.", "band_edges_eV": {"HSE06": {"Al₀.₂₅Ga₀.₇₅N": {"valence": 0.0, "conduction": 3.72}, "amorphous SiO₂": {"valence": -0.88, "conduction": 6.59}}, "HISS": {"Al₀.₂₅Ga₀.₇₅N": {"valence": 0.0, "conduction": 4.6}, "amorphous SiO₂": {"valence": -1.09, "conduction": 7.45}}, "TASK": {"Al₀.₂₅Ga₀.₇₅N": {"valence": 0.0, "conduction": 3.68}, "amorphous SiO₂": {"valence": -0.72, "conduction": 7.78}}, "r²SCAN": {"Al₀.₂₅Ga₀.₇₅N": {"valence": 0.0, "conduction": 2.9}, "amorphous SiO₂": {"valence": -0.59, "conduction": 5.77}}, "G₀W₀ from HSE06, in the bulk crystal, on HSE06's scale, with no like correction to the defect's levels": {"known_error": "G₀W₀'s edges aren't shown to be better than the hybrids'. It has no vertex terms or vibrations, its gap of Si is 1.41 eV, or 26% over the 1.12 measured at room temperature, and a start from r²SCAN made seven crystals' gaps 6 to 15% narrower.", "Al₀.₂₅Ga₀.₇₅N": {"valence": -0.83, "conduction": 3.65}}}, "reaction_energy_at_mid-gap_eV": {"exchanging atoms with orthorhombic S₈ and N₂ molecules": {"HSE06": -1.51, "HISS": -1.54, "r²SCAN": -1.21}}, "effect on the gap of Al₀.₂₅Ga₀.₇₅N": {"bare, it has a deep level in the gap; with the passivant, it is neutral across the gap": ["HSE06", "HISS", "r²SCAN"]}, "lowest_held_charges_as_the_Fermi_level_rises_through_that_gap": {"bare": {"HSE06": ["0", "−1"], "HISS": ["0", "−1"], "TASK": ["0", "−1"], "r²SCAN": ["0", "−1"]}, "passivated": {"HSE06": ["0"], "HISS": ["0"], "r²SCAN": ["0"]}}, "charge_transition_levels_eV": {"bare": {"0/−1": {"HSE06": 1.75, "HISS": 2.21, "TASK": 1.23, "r²SCAN": 1.24}}, "passivated": "No deep level was found."}, "agreement_of_the_functionals": {"all_give_the_reaction_with_the_elements_one_sign": true, "all_give_one_effect_on_the_gap": true}, "bare_at_mid-gap_in_HSE06": [{"charge": "−1", "net_spin_moment_mu_B": 0, "atoms": [{"atom": "N2", "bonds_angstrom": {"Al16": 1.792, "Ga18": 1.838, "Ga28": 1.846}, "bond_angles_degrees": [113.8, 115.6, 116.7], "iao_charge": -0.99, "iao_charge_in_the_clean_stack": -0.88}], "largest_move_of_a_host_atom_angstrom": {"within 5 Å": 0.15, "beyond": 0.05}, "localised_orbitals": [{"eV": 1.32, "spin": "both", "filling": 1.0, "share_on_the_near_atoms": 0.92, "largest_shares": {"N2": 0.64}}], "included_correction_for_periodic_images_eV": 0.13}], "passivated_in_HSE06": [{"charge": "0", "net_spin_moment_mu_B": 0, "atoms": [{"atom": "S267", "bonds_angstrom": {"Ga18": 2.223, "Al16": 2.227, "Ga28": 2.243}, "bond_angles_degrees": [98.9, 99.7, 100.1], "iao_charge": -0.19}], "new_bonds_angstrom": {"Al16–S267": 2.23, "Ga18–S267": 2.22, "Ga28–S267": 2.24}, "largest_move_of_a_host_atom_angstrom": {"within 5 Å": 0.24, "beyond": 0.06}, "included_correction_for_periodic_images_eV": 0.0, "near_atoms_angstrom": {"S267": [0.0, 0.0, 0.0], "Ga18": [1.86, 0.61, 1.06], "Al16": [-0.49, -1.87, 1.11], "Ga28": [-1.47, 1.39, 0.98], "O167": [-0.4, -2.07, -1.97], "O162": [0.85, 2.02, -2.03], "N1": [0.82, -3.02, 0.47], "N9": [-2.18, -2.29, 0.54], "N3": [-0.91, 3.09, 0.33], "O163": [-1.98, 1.56, -2.04], "Si205": [0.79, -2.87, -1.3], "N4": [3.13, -0.72, 0.59], "N5": [2.26, 2.35, 0.33], "N10": [-3.17, 0.78, 0.31], "H176": [3.22, -0.68, -0.43], "Ga161": [-0.74, 2.8, -1.63], "Ga165": [-2.11, -2.2, -1.45]}}], "charges_tried_and_not_held_with_the_passivant": {"r²SCAN": {"+4": "a hole lay in the stack's own filled states, wholly or in part", "+3": "the charge or a change of bonds went elsewhere in the stack", "+2": "a hole lay in the stack's own filled states, wholly or in part", "+1": "a hole lay in the stack's own filled states, wholly or in part"}}, "run_times": ["r²SCAN relaxation in our DFT code, 10 runs (265 to 266 atoms): 43 to 1,714 s each on 16 vCPUs (AMD EPYC, Intel Xeon).", "search of the defect's forms with the learned potential PET-MAD, 2 runs (265 atoms): 137 to 196 s each on 16 vCPUs (AMD EPYC, Intel Xeon).", "r²SCAN single point with a search for lower states in our DFT code, 6 runs (265 to 266 atoms): 145 to 761 s each on 16 vCPUs (AMD EPYC, Intel Xeon).", "r²SCAN rough single points on the proposed forms in our DFT code, 3 runs (265 atoms): 102 to 136 s each on 16 vCPUs (AMD EPYC, Intel Xeon).", "HSE06 relaxation in our DFT code, 2 runs (265 to 266 atoms): 20 to 25 s each on one H100.", "HSE06 single point with a search for lower states in our DFT code, 4 runs (265 to 266 atoms): 35 to 72 s each on one H200.", "HSE06 relaxation in our DFT code (265 atoms): 402 s on 32 vCPUs (AMD EPYC).", "HSE06 relaxation in our DFT code, 2 runs (265 atoms): 492 to 1,667 s each on 16 vCPUs (Intel Xeon).", "HISS single point with a search for lower states in our DFT code, 2 runs (265 atoms): 49 to 55 s each on one H200.", "HISS single point with a search for lower states in our DFT code, 2 runs (265 to 266 atoms): 53 to 73 s each on one H100.", "TASK single point with a search for lower states in our DFT code, 3 runs (265 to 266 atoms): 122 to 236 s each on 16 vCPUs (AMD EPYC).", "r²SCAN relaxation in our DFT code, 11 runs (265 atoms): 11 to 44 s each on one H100.", "r²SCAN single point with a search for lower states in our DFT code (265 atoms): 13 s on one H100.", "HSE06 single point with a search for lower states in our DFT code (265 atoms): 39 s on one H100."]}